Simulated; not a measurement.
{"formula": "EuIrGe3", "space_group": "I4mm", "property": "the elastic constants, and the bulk, shear and Young's moduli", "method": {"name": "small strains, starting from the crystal as relaxed in AM05", "program": "VASP 6.6.1", "run_in": "AM05", "as_run": ["VASP strained the relaxed crystal, in AM05."], "in_general": "The cell is strained slightly along each independent direction, its atoms are relaxed, and the elastic constants are read from the stresses, in the ground state's own method and magnetic order. The moduli are Hill's means for a dense polycrystal at 0 K. They say how a perfect crystal gives at first, and nothing of when it yields or breaks. Our DFT code, VASP or ABINIT gives the forces and stresses, and our own scripts fit the constants to them. Outside our DFT code they also relax the atoms, and they correct VASP's stress for its cutoff."}, "notes": ["VASP strained the relaxed crystal, in AM05."], "values": {"bulk_modulus_in_GPa": null, "shear_modulus_in_GPa": null, "Young's_modulus_in_GPa": null}, "structure": {"cell": {"a": 4.381, "c": 9.985}, "sites": [["Eu", "2a", 0, 0, 0], ["Ir", "2a", 0, 0, 0.3459], ["Ge", "2a", 0, 0, 0.5831], ["Ge", "4b", 0, 0.5, 0.2405]], "relaxed_in": "AM05", "starting_structure": "a calculated one from the Materials Project"}, "notes_on_the_results": {"notes": ["Stiffness: no result. A strained cell's calculation didn't finish."]}, "run_times": {"this_calculation": ["The learned potential PET-OMat, finite-difference Hessian to precondition DFT's relaxation, 6 runs (10 atoms): 9 to 10 s each on 4 vCPUs (AMD EPYC), summing to 57 s.", "VASP, AM05 relaxation in a fixed cell for the elastic constants, 5 runs (10 atoms, 11×11×11 k-mesh, spin-polarised, 3 steps): 2.6 to 3.6 h each on 16 vCPUs, summing to 15 h.", "VASP, AM05 relaxation in a fixed cell for the elastic constants, unfinished (10 atoms, 11×11×11 k-mesh, spin-polarised): 6.0 h on 16 vCPUs (AMD EPYC).", "Together these used 342 vCPU-hours."]}}